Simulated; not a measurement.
{"step": "HiPr-amd* → iPr-amd* + H*", "abbreviations": {"HiPr-amd": "N,N'-diisopropylacetamidine, C8H18N2", "iPr-amd": "N,N'-diisopropylacetamidinate, C8H17N2"}, "face": "CoAl(110)", "about": "Part of a network of reactions for the thermal atomic layer deposition of CoAl on itself. The slab was cut from the crystal at rev-vdW-DF2's lattice (a = 2.839 Å), and is 6.2 Å thick, with its lowest 50% of atoms held and Al and Co outermost. It's the face that NiAl and RhAl have lowest in rev-vdW-DF2, and its surface energy is 5% above that of CoAl's own lowest, (210), at the middle of the film's range of chemical potentials. In rev-vdW-DF2's tests of this slab with Cl, CO and an adatom, a finer k-mesh than the energies' moved an energy of adsorption by up to 0.02 eV (0.8%), a wider cell (where the site was the same) by 0.006 eV (0.3%), and more held layers by 0.04 eV (1.9%), where the percentages are of those energies' mean size. The clean slab has no moment in rev-vdW-DF2, but r²SCAN+rVV10 has a magnetic state that is 41 meV an atom lower, which isn't used.", "method": "Plane-wave PAW DFT in our DFT code. rev-vdW-DF2 made the structures and vibrations, from starts that learned potentials proposed, and r²SCAN+rVV10, optB88-vdW and RPBE are single points on those structures. optB88-vdW is close kin to rev-vdW-DF2, so their agreement shows little, and RPBE has no dispersion, so it binds large fragments too weakly. A star marks what is adsorbed. Each fragment is alone in its cell on a clean face, where a film that grows is crowded and rough. Energies are electronic, with no zero-point energy unless they say so. The slab is Al56Co56, with its lowest 56 atoms held, in a cell of 1.60 nm² by 25 Å, with a dipole correction. Its k-mesh is 2×2 shifted for structures and 2×2 shifted for energies, which are extrapolated from a Gaussian smearing of 0.2 eV. Each energy had a search for lower electronic states. rev-vdW-DF2's also tested for a magnet, and the other methods have spin only where it found one. Wavenumbers are with the slab held still, so by the reduced mass the stretch of a bond to one of its atoms is too low, by up to about half where that atom is much the lighter. Reactants and products are each at their lowest found, and apart, from runs that aren't among those timed here. Free molecules and solids were relaxed in rev-vdW-DF2 too, in cells and meshes of their own, and each method has one cutoff for them and the slab. Atoms count as bonded within 1.22 times the sum of their covalent radii plus 0.1 Å, and hollows of different stacking aren't told apart.", "search": "The learned potential PET-MAD began 18 scans and 40 guesses with the bonds half made, and refined the lowest, which it also tried at 24 other places. Another learned potential climbed from 32 copies of the lowest tops. DFT tried 3 of the lowest paths, and a lower one may exist. Moves between sites and conformers are taken to be faster than the step. One calculator jumped between all these structures, which is the likely cause of any warning on its trajectory's energy.", "known_errors": ["Against 15 barriers of small molecules on Ru, Rh, Ir and NiAl, derived from measurements (three are those of functionals that match molecular beams, one of them RPBE), the mean absolute error was 0.41 eV (46% of the mean size) in rev-vdW-DF2, 0.50 (55%) in r²SCAN+rVV10, 0.35 (39%) in optB88-vdW and 0.16 (18%) in RPBE. On average rev-vdW-DF2 put the 7 from the gas 0.56 eV (77%) too low, the 5 splittings on the surface 0.29 eV (31%) too low and the 3 recombinations 0.28 eV (22%) too high. In rev-vdW-DF2, 29 differences between them of over 0.2 eV (0.87 on average) were 58% off, and 86% had the right sign. So rev-vdW-DF2 missed our pass mark (0.2 eV and 25%, with differences under 50% off and 85% right in sign). RPBE met it. Trends between faces are barely tested. No measured case had a halogen, a precursor or a large ligand, or was on Mo or a silicide.", "A random 162 steps were searched again on PET-MAD alone, about three times as hard and from another seed. In rev-vdW-DF2 its top was over 0.1 eV lower (about 14% of a typical barrier) in 24, and that much higher in 11. Only 10 of the lower ones were converged saddles that lead to the products, and those were at most 0.5 eV lower.", "As a test of the program alone, VASP made r²SCAN+rVV10 single points on the same structures for 1099 steps of smaller fragments without spin. Its barriers differed from our DFT code's by a mean 0.004 eV (0.6% of their mean size), and by at most 0.03."], "outcome": "The top is a saddle that was converged on DFT's forces, with a negative curvature along its mode. DFT relaxations from its two sides gave the structures before and after it. Those could stop at 0.05 eV/Å, so either may be a shelf and no true minimum.", "top_above_the_reactants_eV": {"rev-vdW-DF2": 0.66, "r²SCAN+rVV10": 0.69, "optB88-vdW": 0.69, "RPBE": 0.75, "range": "0.09 eV, 13% of their mean size (0.03 eV without RPBE)"}, "top_above_the_free_molecule_eV": {"rev-vdW-DF2": -1.01, "r²SCAN+rVV10": -1.28, "optB88-vdW": -0.97, "RPBE": 1.28, "range": "2.56 eV, 226% of their mean size (0.31 eV without RPBE)", "signs": "differ, but only by RPBE's"}, "reaction_energy_eV": {"rev-vdW-DF2": -0.65, "r²SCAN+rVV10": -0.68, "optB88-vdW": -0.63, "RPBE": -0.42, "range": "0.26 eV, 44% of their mean size (0.05 eV without RPBE)", "signs": "agree"}, "rates": {"about": "By transition-state theory, at kT/h over the highest in free energy of the top and the two sides, with no tunnelling, diffusion or count of equivalent paths. Where two fragments meet, a constant is per site, and is to be multiplied by both coverages. The adsorbate's atoms vibrate harmonically on a rigid slab, with imaginary modes and those under 50 cm⁻¹ raised to that, which understates the entropy of what is loosely bound.", "°C": [200, 300, 400], "forward": {"rev-vdW-DF2_zero_point_change_to_the_top_eV": -0.16, "rev-vdW-DF2_prefactor_over_the_top_at_300_°C_per_s": "7.9e+12", "log10_rate_constant_per_s": {"rev-vdW-DF2": [7.6, 8.6, 9.3], "r²SCAN+rVV10": [7.2, 8.2, 9.0], "optB88-vdW": [7.2, 8.3, 9.0], "RPBE": [6.6, 7.8, 8.6], "range": [1.0, 0.8, 0.7], "range_without_RPBE": [0.4, 0.4, 0.3]}}, "backward": {"rev-vdW-DF2_zero_point_change_to_the_top_eV": 0.02, "rev-vdW-DF2_prefactor_over_the_top_at_300_°C_per_s": "1.6e+13", "log10_rate_constant_per_s": {"rev-vdW-DF2": [-1.0, 1.5, 3.3], "r²SCAN+rVV10": [-1.7, 1.0, 2.8], "optB88-vdW": [-1.2, 1.4, 3.2], "RPBE": [0.5, 2.7, 4.3], "range": [2.2, 1.7, 1.5], "range_without_RPBE": [0.7, 0.5, 0.5]}}, "from_the_gas": {"about": "Of an ideal gas that is trapped at every collision, and then either leaves or takes this step, on 15 sites a nm².", "collisions_per_site_and_s_at_10_Pa": [6800.0, 6200.0, 5700.0], "log10_chance_per_collision": {"rev-vdW-DF2": [0.0, 0.0, -0.1], "r²SCAN+rVV10": [0.0, 0.0, 0.0], "optB88-vdW": [0.0, 0.0, -0.2], "RPBE": [-20.4, -18.1, -16.5], "range": [20.4, 18.1, 16.5], "range_without_RPBE": [0.0, 0.0, 0.2]}}}, "in_rev-vdW-DF2": {"apart": {"HiPr-amd*": "C to 1 Co; N to 1 Al and 1 Co; N to 1 Co", "iPr-amd*": "C to 1 Co; N to 1 Al and 1 Co (×2)", "H*": "H to 2 Co"}, "along_the_path": {"before": {"eV_against_the_top_on_the_structures_mesh": -0.19, "parting_N17–H18_Å": 1.06, "bonded": "C to 1 Co; N to 1 Al and 1 Co; N to 1 Al"}, "top": {"eV_against_the_top_on_the_structures_mesh": 0.0, "parting_N17–H18_Å": 1.35, "bonded": "C to 1 Co; N to 1 Al and 1 Co (×2); H to 1 Co"}, "after": {"eV_against_the_top_on_the_structures_mesh": -1.2, "parting_N17–H18_Å": 2.72, "bonded": "C to 1 Co; N to 1 Al and 1 Co (×2); H to 1 Al and 2 Co"}}, "at_the_top": {"bonds_to_the_slab_Å": {"C5–Co(s)": [2.03], "N6–Co(s)": [2.03], "N6–Al(s)": [2.04], "N17–Al(s)": [2.08], "N17–Co(s)": [2.12], "H18–Co(s)": [1.55]}, "own_bonds_Å": {"C1–C5": 1.51, "C5–N6": 1.39, "N6–C7": 1.5, "C7–C9": 1.53, "C7–C13": 1.53, "C5–N17": 1.48, "N17–H18": 1.35, "N17–C19": 1.52, "C19–C21": 1.52, "C19–C25": 1.52}, "bader_charge_e": -1.02, "bader_charges_e": {"C1": 0.02, "C5": 0.54, "N6": -1.26, "C7": 0.28, "C9": 0.03, "C13": 0.0, "N17": -1.12, "C19": 0.28, "C21": 0.01, "C25": 0.02}, "work_function_eV": {"clean": 5.01, "with_it": 4.01}, "d_band_centre_of_the_bonded_atoms_when_clean_eV": -0.72, "largest_move_of_a_slab_atom_Å": 0.18, "wavenumbers_cm-1": "1020i 56 70 83 89 114 138 183 193 211 219 232 236 261 281 296 313 337 350 386 401 412 440 499 537 624 661 730 737 819 865 885 902 905 913 925 927 968 1014 1089 1097 1112 1124 1127 1148 1159 1249 1291 1294 1335 1343 1350 1354 1362 1370 1372 1415 1418 1419 1428 1430 1440 1444 1448 1453 1463 1810 2697 2847 2916 2919 2921 2936 2943 2983 2991 3004 3007 3009 3014 3016 3025 3028 3059", "structure_Å": "C1 0.00 0.00 2.88; H2 0.11 0.38 3.91; H3 0.74 -0.80 2.73; H4 -0.99 -0.45 2.78; C5 0.20 1.08 1.84; N6 -0.72 2.10 1.64; C7 -1.85 2.44 2.57; H8 -2.52 3.05 1.92; C9 -1.34 3.38 3.66; H10 -0.70 2.86 4.38; H11 -2.20 3.80 4.21; H12 -0.77 4.22 3.22; C13 -2.72 1.32 3.16; H14 -2.27 0.86 4.05; H15 -3.68 1.76 3.45; H16 -2.93 0.53 2.42; N17 1.62 1.43 1.60; H18 1.48 2.74 1.33; C19 2.62 1.59 2.74; H20 3.48 2.05 2.22; C21 3.13 0.29 3.35; H22 4.05 0.50 3.90; H23 2.42 -0.17 4.05; H24 3.37 -0.45 2.56; C25 2.16 2.59 3.79; H26 1.36 2.18 4.43; H27 3.00 2.85 4.45; H28 1.80 3.52 3.33; Co(s) -0.57 0.94 -0.02; Al(s) -0.53 3.43 0.10; Al(s) 1.86 0.08 0.04; Co(s) 1.79 2.56 -0.18"}}, "notes": ["Whatever has over nine atoms other than H is in a wider cell than the rest. Each energy is taken against its own cell's clean slab.", "In RPBE the reactant lies above the free molecule at this structure, so that method's rates here mean little.", "No barrier was sought between the gas and its adsorbed state."], "doubts": ["Some of these results are doubtful; see the notes after them."], "notes_on_the_results": {"doubts": ["HiPr-amd* had the program's warning on its electronic state: unconfirmed nonmagnetic state."]}, "run_times": ["a search for a fragment's poses with the learned potential PET-MAD (140 atoms): 965 s on 16 vCPUs (AMD EPYC).", "a search for a step's saddles with the learned potential PET-MAD (140 atoms): 2,259 s on 16 vCPUs (Intel Xeon).", "rev-vdW-DF2 search for a saddle and its ends in our DFT code, with the learned potential PET-MAD choosing the steps (140 atoms): 3,527 s on 16 vCPUs (Intel Xeon).", "rev-vdW-DF2 relaxation of a slab in our DFT code (112 atoms): 90 s on 16 vCPUs (AMD EPYC).", "rev-vdW-DF2 single point on a slab in our DFT code, with a search for lower electronic states, 3 runs (112 to 140 atoms): 39 to 1,144 s each on 16 vCPUs (AMD EPYC).", "r²SCAN+rVV10 single point on a slab in our DFT code, with a search for lower electronic states, 2 runs (112 to 140 atoms): 214 to 229 s each on 16 vCPUs (AMD EPYC).", "optB88-vdW single point on a slab in our DFT code, with a search for lower electronic states, 2 runs (112 to 140 atoms): 59 to 72 s each on 16 vCPUs (AMD EPYC).", "RPBE single point on a slab in our DFT code, with a search for lower electronic states, 2 runs (112 to 140 atoms): 37 to 42 s each on 16 vCPUs (AMD EPYC).", "searches for saddles and their ends with a learned potential, and not DFT (140 atoms): 22 s on one shared H100.", "rev-vdW-DF2 force constants of an adsorbate by finite differences in our DFT code, 5 runs (140 atoms): 820 to 3,713 s each on 16 vCPUs (AMD EPYC, Intel Xeon)."]}